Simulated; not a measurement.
{"formula": "Bi2AuNpO8", "space_group": "P-1", "property": "band gap", "method": {"name": "HSE06, without phonons or spin–orbit coupling, but for the values that name the coupling", "program": "dft", "known_error": "In our three tests on gaps that end in an empty f level, HSE06 without spin–orbit coupling lay 0 to 1.1 eV above the measured optical gap."}, "notes": ["HSE06's band edges were sought on its k-mesh, at points where the ground state's bands lie at or near their edges, and where its own levels pointed to a narrower gap. So a place that symmetry doesn't fix is usually taken from those bands, and is only rough.", "The change that spin–orbit coupling makes to the gap is from HSE06 made self-consistent with it.", "Coordinates of k are in the reciprocal axes of the conventional cell."], "structure": {"cell": {"a": 4.749, "b": 5.058, "c": 7.483, "alpha": 86.36, "beta": 90.44, "gamma": 85.11}, "sites": [["Bi", "2i", 0.4285, 0.4741, 0.7662], ["Au", "1a", 0, 0, 0], ["Np", "1b", 0, 0, 0.5], ["O", "2i", 0.1072, 0.2919, 0.3606], ["O", "2i", 0.1893, 0.1238, 0.7759], ["O", "2i", 0.2792, 0.6797, 0.0212], ["O", "2i", 0.3401, 0.7907, 0.4437]], "relaxed_in": "r²SCAN", "starting_structure": "a calculated one from the Alexandria database"}, "values": {"band_gap_eV": 2.19, "gap_type": "indirect", "valence_top_at": "near k = (0.29, 0.52, 0.22)", "conduction_bottom_at": "zone-boundary point k = (0, 0, 0.5)", "least_direct_gap_eV": 2.34, "least_direct_gap_at": "near k = (0.29, 0.52, 0.22)", "band_gap_with_spin_orbit_eV": 2.02, "least_direct_gap_with_spin_orbit_eV": 2.16}, "ground_state": {"method": "r²SCAN", "program": "dft", "energy_above_hull_meV_per_atom": 50, "band_gap_eV": 0.8, "band_gap_with_spin_orbit_eV": 0.75, "magnetic_order": "none"}, "notes_on_the_results": {"notes": ["The coupling changes the ground state's gap by at most a third, and on average narrows its direct gaps by under a third of the least one, so the bands are taken not to be inverted by it."]}, "run_times": {"this_property": ["HSE06 single point with band energies, 3 runs (12 atoms): from 2.2 min (40 k-points, bands at 7 k-points) to 3.6 min (90 k-points, bands at 9 k-points) on 16 vCPUs (Intel Xeon), summing to 8.3 min.", "HSE06+SOC single point with band energies (12 atoms, 60 k-points, bands at 3 k-points): 44 min on 16 vCPUs (Intel Xeon).", "Together these used 14 vCPU-hours."]}}